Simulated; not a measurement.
{"formula": "Nb6AlTe", "space_group": "Pm-3", "property": "optical response and colour of a metal", "method": {"name": "r²SCAN", "program": "dft", "known_error": "In our tests on 21 metals, its reflectance near 633 nm missed the measured one by 4 percentage points in the median, but by 19 to 28 in copper, TiN and AuAl₂, and in an earlier test by 38 in VN."}, "notes": ["The spectrum is that of independent particles, without local fields or spin–orbit coupling. The free electrons' damping isn't calculated, but taken as 0.1 eV. The transitions between bands are smeared by 0.1 eV, and their lifetimes, which would smooth peaks and dips, are left out.", "A reflectance is a flat surface's at normal incidence, and the colour is that of its mirror reflection in daylight. They and ε are means over polarisations. The film is free-standing and has that mean ε, and the sunlight is AM1.5G. The sphere is far smaller than the wavelength, and a value for a range is a mean over photon energy. The dip is the lowest clear local minimum from 390 to 750 nm, and its place is only rough.", "The lowest plasmon is taken as the first energy at which ε₁ rises through zero with an ε₂ under 2, or under 5 if that zero is sharp. The strongest peak of energy loss can lie far higher. Over 8 eV ε₁ often grazes zero, so the plasmon can be many eV wide, and another zero could have counted. Its energy hasn't been tested against measurement."], "structure": {"cell": {"a": 5.229}, "sites": [["Nb", "6f", 0.2459, 0, 0.5], ["Al", "1a", 0, 0, 0], ["Te", "1b", 0.5, 0.5, 0.5]], "relaxed_in": "r²SCAN", "starting_structure": "a guess, made by putting other elements into another crystal's structure, and relaxing or resizing it with learned potentials"}, "values": {"unscreened_plasma_energy_of_free_electrons_eV": 2.94, "lowest_plasmon_eV": 20.14, "interband_onset_eV": null, "reflectance_percent": {"450 nm": 57, "550 nm": 54, "633 nm": 57, "650 nm": 57}, "permittivity_at_633_nm": {"ε1": 2.1, "ε2": 27}, "dip_in_reflectance": {"wavelength_nm": 540, "reflectance_percent": 54}, "interband_ε2": {"0.5 eV": 78, "0.75 eV": 67, "1 eV": 48, "1.25 eV": 50, "1.5 eV": 38, "2 eV": 27, "3 eV": 24, "5 eV": 10}, "colour_CIELAB": {"L*": 79, "a*": 2, "b*": -1, "C*": 2}, "sunlight_absorbed_by_an_opaque_piece_percent": 38, "daylight_through_a_10_nm_film_percent": 17, "absorption_of_a_small_sphere_in_water_um2_per_um3": {"400 to 700 nm": 10, "700 to 1350 nm": 3.6}, "mean_interband_ε2_from_800_to_2500_nm": 55}, "ground_state": {"method": "r²SCAN", "program": "dft", "energy_above_hull_meV_per_atom": 0, "magnetic_order": "none"}, "notes_on_the_results": {"notes": ["The mean ε₁ first rises through zero at 0.54 eV, but with an ε₂ of 79 that is too damped to count as a plasmon. The lowest zero that is sharp, or has little loss, is the plasmon at 20.14 eV.", "The mean ε₂ of the transitions between bands is already over 1 at 0.3 eV, the lowest energy that is looked at, so no onset is given. A clear window, in which it stays under 1 just above the plasmon, is looked for only where the plasmon lies under 5 eV.", "The absorption of a small sphere of it in water has no strong, clear peak between 0.5 and 5 eV, but rises to 51 μm² per μm³ by 5 eV. The sphere's plasmon needs ε₁ near −3.5 and a small ε₂."]}, "run_times": {"this_property": ["r²SCAN single point with independent-particle optics (8 atoms, 432 k-points, 123 bands, k·p interpolation between the k-points): 46 s on 4 vCPUs (AMD EPYC)."]}}